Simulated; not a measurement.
{"formula": "GeO2", "space_group": "P4_12_12", "property": "point defect", "of": {"defect": "N on O's site"}, "method": {"name": "r²SCAN supercell at one k-point, searched from several starting structures in PBEsol, corrected for its size, and set against HSE06's band edges", "program": "VASP 6.6.1, with our DFT code for the band edges and the permittivity, and pydefect 0.10.1 for the correction", "known_error": "Twenty-four acceptors' levels were 0.26 eV from measured ones on average, and mostly too deep; formation energies were 0.5 eV off for Schottky and Frenkel pairs, nearly all in halides, and a like calculation of neutral oxygen vacancies was 0.8 eV off."}, "notes": ["Charges from +1 to −1 were calculated, in a supercell of 48 atoms whose images lie 10.0 Å apart. There, at one mean-value k-point, away from Γ, VASP relaxed eleven defect structures with PBEsol, and then, with r²SCAN, the best at each charge that the defect held. A relaxation stops, often at its first step in the second functional, once it is predicted to gain under 4 meV more in the first or 8 meV in the second, and that gain is counted. One that runs out of steps may have up to 50 meV left. The size correction (after Kumagai and Oba) uses a static permittivity of 4.7 to 5.7 by axis.", "N₂ and O₂ are taken as no richer than at 1000 K and 1 bar, and all else is at 0 K.", "Each charge's spin was chosen at a k-point that splits degenerate levels, and in PBEsol unless another came close there, so a higher one may be the true one. Only the nearest neighbours are listed, so longer bonds may be left out. HSE06 often makes so wide a gap too narrow, by a few tenths of an eV or, in the widest, by over 2 eV, so levels may lie further from one edge or both than is given, and one just inside the true gap may be missed. The edges' error also passes into the formation energies of charged states, and of those with a shallow or localised carrier.", "The remaining notes are on the crystal's structure and ground state.", "The gap in r²SCAN is typically 20 to 30% too narrow, by our tests."], "structure": {"cell": {"a": 4.98, "c": 7.11}, "sites": [["Ge", "4a", 0.1742, 0.1742, 0], ["O", "8b", 0.1671, 0.7742, 0.4573]], "relaxed_in": "r²SCAN", "starting_structure": "a calculated one from the Materials Project"}, "values": {"host_band_gap_eV": 5.45, "stable_charges": [1, 0, -1], "transition_levels": [{"charges": "+1/0", "above_valence_band_eV": 1.24, "below_conduction_band_eV": 4.21}, {"charges": "0/-1", "above_valence_band_eV": 3.48, "below_conduction_band_eV": 1.97}], "formation_energy_with_fermi_level_at_valence_band_top_eV": {"+1": 1.72, "0": 2.96, "-1": 6.43}, "formation_energy_with_fermi_level_in_mid_gap_eV": 2.96, "growth_for_these_energies": {"favours_the_defect": "most", "chemical_potentials_from_elements_at_0_K_eV": {"N": -1.03, "O": -2.62}, "in_equilibrium_with": ["elemental Ge", "N₂ gas at 1000 K and 1 bar"]}, "unpaired_electrons": {"+1": 2, "0": 1, "-1": 0}, "capture_of_a_carrier": {"charge_before": -1, "captures": "hole", "zero_phonon_line_eV": 3.47, "relaxation_energy_eV": 1.07, "mean_phonon_energy_meV": 71, "huang_rhys_factor": 15.1, "classical_barrier_to_nonradiative_capture_eV": 1.35, "emission_peak_if_radiative_eV": 2.41, "emission_width_at_300_K_eV": 0.69}}, "ground_state": {"method": "r²SCAN", "program": "our DFT code", "energy_above_hull_meV_per_atom": 72, "magnetic_order": "none"}, "notes_on_the_results": {"notes": ["Aligned by the mean electrostatic potential, HSE06's valence-band top lies 0.86 eV below r²SCAN's, and its conduction-band bottom 0.37 eV above r²SCAN's, whose gap is 4.21 eV with the supercell's settings. Unless it is said below, a deep level stays put while those edges move, so its depth changes by that edge's shift.", "At a charge of −1, it has 2 Ge at 1.75 Å, where O had 2 Ge at 1.75 Å. At a charge of 0, with one unpaired electron and 87% of the atoms' spin on one N, it has 2 Ge at 1.84 Å, where O had 2 Ge at 1.75 Å. At a charge of +1, with two unpaired electrons and 83% of the atoms' spin on one N, it has 2 Ge at 1.94 Å, where O had 2 Ge at 1.75 Å.", "At a charge of −1 the defect can capture a hole from the valence-band top, which frees 3.47 eV. The atoms then move, by 2.8 amu^½ Å in mass-weighted distance, and give 1.07 eV to phonons, so the emission peaks at 2.41 eV. Of that relaxation, 0.37 eV is the correction for the cell's size, mostly for the ions' polarisation beyond it. The motion and its forces are only those within the cell. By the forces that set off that motion, the phonons' mean energy is 71 meV, and so the Huang–Rhys factor is 15. That makes the band 0.65 eV wide at half its height in the cold, and 0.69 eV at 300 K. The two states' parabolas cross 1.4 eV up, which is the classical barrier to capture without light. Any error in HSE06's gap passes into these energies. Stiff modes rule the phonons' mean energy, so the Huang–Rhys factor is a lower bound. The hole is taken from its band's edge, though by this method it first traps itself in this crystal, by 0.70 eV, which would lower the zero-phonon line by as much. In our tests in GaN, this method's emission peaks were 0.15 to 0.9 eV too low.", "The remaining notes are on the crystal's structure and ground state.", "The crystal lies 72 meV per atom above another structure of this formula, one from the Materials Project in space group P4_2/mnm."]}, "run_times": {"this_property": ["Our DFT code, r²SCAN single point (12 atoms, 64 k-points): 4 s on 4 vCPUs (AMD EPYC 9R45).", "Our DFT code, HSE06 single point (12 atoms, 32 k-points): 11 s on 16 vCPUs (AMD EPYC).", "Our DFT code, r²SCAN single point with band energies (12 atoms, 108 k-points, bands at 4 k-points): 6 s on 4 vCPUs (Intel Xeon 6975P-C).", "Our DFT code, r²SCAN DFPT Γ-point phonons, permittivity and Born charges with their ground state (12 atoms, 64 k-points, further k-points of its own for the field's response): 24 s on 16 vCPUs (AMD EPYC).", "pydefect, finite-size charge corrections, 11 runs: 2 to 3 s each on 4 vCPUs (AMD EPYC), summing to 25 s.", "Its runs, timed or not, include those on the perfect crystal, and any on an element, but not those behind its hull of competing phases."]}}